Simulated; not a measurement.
{"formula": "C20H16Br2CuN8O8", "space_group": "P-1", "property": "Bader charges", "method": {"name": "r²SCAN+rVV10, with Bader's analysis of the density", "program": "our DFT code", "known_error": "In our tests on over 100 crystals, our DFT code's and VASP's mean charges of an element differed by 0.01 e in the median, and by about 0.3 e at most, in perchlorates, where our DFT code's match a calculation with all the electrons."}, "notes": ["Sites are numbered by element in the order of the structure's list, and are given only where an element's atoms differ by 0.05 e or more.", "A Bader charge is not an oxidation state: in a salt it's usually smaller, and in an alloy it also counts how the atoms share the space.", "Our own script averages the atoms' charges, and gives any maximum of the density on a bond between two like atoms of a non-metal or metalloid to those atoms.", "The remaining notes are on the crystal's structure and ground state.", "Without a U, the gap in r²SCAN+rVV10 of a compound with moments on an open d shell can be several times too narrow.", "r²SCAN+rVV10 can choose the wrong magnetic order, or give one to a crystal that really has none."], "caution": "The crystal's structure or ground state is in some doubt; see the notes after the results.", "values": {"mean_charges_e": {"Cu": 1.19, "C": 0.73, "O": -1.25, "N": -1.32, "H": 0.3, "Br": 0.01}, "charges_of_unlike_sites_e": {"C1": -0.11, "C2": 0.04, "C3": 0.46, "C4": 1.82, "C5": 1.66, "C6": 0.39, "C7": 0.46, "C8": 1.1, "C9": 1.1, "C10": 0.38, "O1": -1.28, "O2": -1.26, "O3": -1.22, "O4": -1.24, "N1": -1.27, "N2": -1.29, "N3": -1.36, "N4": -1.37, "H1": 0.11, "H2": 0.09, "H3": 0.11, "H4": 0.14, "H5": 0.66, "H6": 0.56, "H7": 0.16, "H8": 0.56}, "mean_basin_volumes_Å3": {"Cu": 10.2, "C": 8.6, "O": 17.1, "N": 13.2, "H": 4.4, "Br": 31.4}}, "structure": {"cell": {"a": 7.076, "b": 8.328, "c": 9.736, "alpha": 81.77, "beta": 82.57, "gamma": 88.56}, "sites": [["Cu", "1a", 0, 0, 0], ["C", "2i", 0.001, 0.3635, 0.708], ["C", "2i", 0.0833, 0.6542, 0.4044], ["C", "2i", 0.121, 0.0679, 0.2965], ["C", "2i", 0.178, 0.2661, 0.7429], ["C", "2i", 0.2661, 0.586, 0.4411], ["C", "2i", 0.2779, 0.0204, 0.3616], ["C", "2i", 0.291, 0.7724, 0.8463], ["C", "2i", 0.3013, 0.9273, 0.1613], ["C", "2i", 0.3462, 0.8477, 0.0404], ["C", "2i", 0.4609, 0.7034, 0.8778], ["O", "2i", 0.1987, 0.2382, 0.8705], ["O", "2i", 0.2838, 0.2185, 0.6434], ["O", "2i", 0.3071, 0.6272, 0.5599], ["O", "2i", 0.3735, 0.5031, 0.3695], ["N", "2i", 0.1367, 0.0098, 0.171], ["N", "2i", 0.2205, 0.8623, 0.9481], ["N", "2i", 0.3908, 0.9313, 0.2744], ["N", "2i", 0.4932, 0.7528, 0.0009], ["H", "2i", 0.0104, 0.7333, 0.4736], ["H", "2i", 0.0008, 0.139, 0.3329], ["H", "2i", 0.2191, 0.76, 0.7579], ["H", "2i", 0.3174, 0.0459, 0.4596], ["H", "2i", 0.4334, 0.5768, 0.5815], ["H", "2i", 0.3852, 0.2628, 0.9487], ["H", "2i", 0.4405, 0.3729, 0.1775], ["H", "2i", 0.5205, 0.8756, 0.2959], ["Br", "2i", 0.0877, 0.4989, 0.1608]], "relaxed_in": "r²SCAN+rVV10", "starting_structure": "a measured one from the Crystallography Open Database"}, "ground_state": {"method": "r²SCAN+rVV10", "program": "our DFT code", "energy_above_hull_meV_per_atom": 239, "magnetic_order": "ferromagnetic", "kind_of_order_is_decided_in_this_method": false}, "notes_on_the_results": {"notes": ["The remaining notes are on the crystal's structure and ground state.", "Its volume ends 6% smaller than in the measured structure from which it began. The calculation leaves out thermal and zero-point expansion.", "The magnetic order is undecided, since the lowest states are too close to rank with confidence. The spins lie 7.1 Å or more apart and hardly couple, so they would be paramagnetic at all but the lowest temperatures."]}, "run_times": {"this_property": ["Our DFT code, r²SCAN+rVV10 single point with Bader charges (55 atoms, 96 k-points, spin-polarised): 2.5 min on 16 vCPUs (AMD EPYC)."]}}